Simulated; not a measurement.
{"material": "amorphous Ge₃₈Sb₂₆Se₃₆", "nominal_atomic_percent": {"Ge": 38.0, "Sb": 26.0, "Se": 36.0}, "how_its_cells_were_made": "A learned potential (a NEP) cooled 6 melts of about 100 atoms (starting temperature 1200 K) at 0.7 K/ps, under 0.3 GPa, and another, PET-MAD, annealed them. VASP, in r²SCAN+rVV10 without spin, then relaxed each glass's atoms and volume at 0 K. The melts were cooled under a load, which was chosen to bring six trial glasses near their measured densities. So fast a quench leaves more disorder than a real glass has, and the composition may really crystallise or unmix.", "cell": "Number 1 of 6. One cell's values scatter about the glass's.", "atoms_in_the_cell": {"Ge": 38, "Sb": 26, "Se": 36}, "structure": {"method": "A learned potential's quench, last relaxed in r²SCAN+rVV10 by our DFT code.", "cubic_cell_side_angstrom": 14.131, "positions_angstrom": {"Ge": [[5.65, 11.06, 9.56], [0.16, 3.18, 4.71], [7.6, 5.87, 3.22], [5.83, 4.9, 6.33], [1.6, 1.52, 10.79], [10.36, 8.15, 4.0], [6.19, 8.45, 14.06], [14.03, 4.55, 9.59], [12.53, 9.85, 12.25], [7.29, 8.49, 7.36], [5.62, 10.85, 0.36], [3.16, 7.7, 9.05], [0.53, 10.15, 3.33], [11.71, 6.96, 10.56], [9.0, 9.19, 11.14], [8.02, 7.36, 1.27], [6.59, 1.87, 3.67], [12.91, 9.61, 6.74], [13.16, 13.17, 11.48], [3.97, 4.7, 3.0], [12.46, 12.85, 4.6], [7.77, 13.97, 0.63], [3.71, 13.31, 4.98], [8.47, 1.9, 7.49], [3.82, 1.47, 0.78], [5.23, 11.33, 7.14], [8.01, 3.54, 2.52], [4.65, 5.62, 9.27], [4.19, 2.24, 3.19], [13.16, 12.36, 1.13], [0.46, 8.22, 0.68], [11.19, 5.79, 6.86], [10.7, 1.86, 5.32], [2.79, 3.53, 11.58], [6.59, 2.59, 6.02], [4.59, 5.09, 0.67], [2.9, 3.55, 14.0], [0.93, 3.98, 1.28]], "Sb": [[10.58, 2.67, 2.41], [2.79, 13.69, 9.41], [4.7, 12.64, 2.54], [10.29, 0.82, 0.19], [5.01, 13.13, 11.17], [3.52, 11.2, 12.68], [6.04, 1.37, 13.35], [0.21, 0.94, 13.05], [9.09, 0.28, 11.15], [8.92, 6.02, 13.16], [13.6, 8.27, 9.05], [10.88, 12.52, 8.26], [6.98, 3.98, 0.08], [10.82, 3.12, 7.74], [2.89, 11.0, 6.0], [13.65, 12.18, 7.39], [4.83, 10.06, 3.86], [11.62, 0.66, 9.84], [4.48, 9.17, 10.92], [11.22, 5.16, 1.0], [2.6, 1.56, 5.24], [0.83, 11.65, 10.02], [5.27, 6.56, 4.32], [4.4, 1.86, 7.43], [12.49, 6.71, 3.13], [7.38, 13.45, 3.23]], "Se": [[0.64, 12.48, 3.67], [13.48, 4.88, 13.9], [3.57, 4.57, 7.24], [11.95, 4.57, 10.74], [0.3, 8.59, 5.16], [0.48, 2.39, 8.83], [6.96, 10.48, 5.59], [11.9, 4.72, 4.71], [11.18, 13.04, 2.46], [4.08, 7.29, 14.08], [4.75, 8.42, 7.33], [1.69, 5.46, 3.03], [9.49, 14.03, 6.35], [7.02, 7.59, 11.91], [11.44, 7.8, 12.91], [9.17, 9.24, 2.21], [5.02, 3.8, 10.83], [13.01, 1.05, 5.52], [0.02, 2.14, 2.45], [11.82, 10.25, 10.01], [2.31, 13.88, 0.01], [0.69, 9.48, 12.64], [12.83, 9.83, 1.81], [7.65, 11.85, 13.55], [8.81, 6.7, 5.15], [9.55, 7.22, 9.69], [5.69, 13.64, 6.4], [2.34, 9.42, 2.05], [10.75, 9.89, 5.64], [7.33, 1.01, 9.39], [7.93, 10.42, 9.14], [6.93, 5.59, 8.34], [1.56, 5.51, 11.01], [11.65, 11.89, 13.11], [13.81, 5.87, 7.63], [9.43, 2.52, 12.43]]}}, "density": {"method": "The volume that VASP's r²SCAN+rVV10 gave after the learned potential's quench.", "known_error": "It was about 4% under the measured density in 32 chalcogenide glasses and films.", "g_per_cm3": 5.16}, "thermal_conductivity": {"method": "Calculated by the harmonic theory of Allen and Feldman, in r²SCAN+rVV10 without spin, by our plane-wave PAW DFT code. That relaxed the cell's atoms again at its volume, to 0.003 eV/Å, and found its force constants by perturbation theory, at 300 eV and Γ. They were interpolated to 4×4×4 wavevectors, with the long-ranged forces of the Born charges. A mode's diffusivity sums its couplings to the others by the heat flux, and we gave that sum's delta function a Gaussian's standard deviation of 0.4 meV, which is four spacings of the lower half of the modes. The modes have Bose–Einstein statistics, and the structure is frozen at every temperature. Anharmonicity, the long free paths of sound waves, any electrons' heat and a film's interfaces are left out.", "known_error": "It usually reads low, and it failed its check on changes. For about 35 chalcogenide glasses and films at room temperature, it gave a median of about 0.75 of the measured value, and 0.6 to 1.15 for eight in ten. Most bulk selenides read about 0.7, as did Ge₂Sb₂Te₅, the best-measured film, while one laboratory's films and two Te-rich glasses mostly read high. It followed the changes among bulk Ge–Ga–Se glasses, but among like tellurides it did worse than assuming none. Other temperatures are unchecked, and many such glasses soften or crystallise below 600 K.", "at_300_k_w_per_m_k": 0.179, "along_x_y_and_z_at_300_k_w_per_m_k": [0.158, 0.193, 0.187], "by_temperature_w_per_m_k": {"100 K": 0.163, "150 K": 0.172, "200 K": 0.176, "250 K": 0.178, "300 K": 0.179, "400 K": 0.18, "500 K": 0.181, "600 K": 0.181}}, "dielectric_response": {"method": "Perturbation theory in r²SCAN+rVV10 by our DFT code, on one shifted k-point, with the ions' part from the harmonic modes at Γ. One soft mode can dominate that part in a cell.", "known_error": "These weren't checked against measurements, and defect levels in a quenched cell's gap can inflate them. In 99 chalcogenide cells the electronic constant was a median 6% above that of a method in VASP, and the static one 9%. In this cell, the program warned that the k-points may be too few for this response.", "electronic_dielectric_constant": 16.8, "static_dielectric_constant": 26.4, "mean_born_charges_e": {"Ge": 1.6, "Sb": 0.67, "Se": -2.17}}, "run_times": ["r²SCAN+rVV10 relaxation, perturbation theory with a field and Allen–Feldman sums in our DFT code (100 atoms): 933 s on 16 vCPUs (AMD EPYC)."]}